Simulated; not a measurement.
{"formula": "KMnVCl6", "space_group": "P312", "property": "orbital make-up of the electronic states", "method": {"name": "r²SCAN+U+rVV10 (U = 1.7 eV on Mn and 1 eV on V), with Löwdin's projections of the states", "program": "our DFT code", "known_error": "In our tests on eleven compounds of Cr to Ni, VASP's U, which acts on other orbitals than our DFT code's, gave the d states 1 to 9 points more of the valence edge, in one made the lowest empty state another band's, and moved the d states' centre up by up to 0.4 eV and the anion's p down by up to 0.6 in the five where those were compared, while another choice of orbitals often changes a share by 10 to 60% of itself."}, "notes": ["Our DFT code projects the states on free atoms' orbitals, made orthogonal by Löwdin's method, and our own script averages over energy, so counts and shares are approximate.", "A shell's centre is the mean energy of the middle 80% of its filled states, over all its element's atoms, and its marks are the means around their 10% and 90% points. Its count includes its share of the bonds, so a formally empty shell has one too.", "Energies are from the valence-band top, and states are counted down to −12 eV, or −17 for K 3p, V 3d and Cl 3p. A shell may have gaps between its marks, so its centre is a mean and needn't be a level. Weight in a distant band can pull a mark far out, and the centre too.", "The U lowers the filled states of the shell that it acts on and raises the empty ones, so these figures depend on its size.", "The shares of the highest filled and the lowest empty state are means over any states that are degenerate with them. Those within 0.3 eV can differ, since a flatter band nearby can outweigh that state.", "The rest of the states lies in shells that aren't named, such as most elements' outer s, or in no orbital, as between the atoms. Most metals' empty p shells aren't projected on, so their neighbours' counts and shares take in part of that weight.", "The remaining notes are on the crystal's structure and ground state.", "In our tests on five chlorides and bromides, the gap in r²SCAN with a U was up to 1.5 eV too narrow.", "r²SCAN+U+rVV10 can choose the wrong magnetic order, or give one to a crystal that really has none."], "caution": "The crystal's structure or ground state is in some doubt; see the notes after the results.", "values": {"filled_shells": {"K 3p": {"electrons_per_atom": 6.0, "centre_eV": -12.13, "lower_mark_eV": -12.2, "upper_mark_eV": -12.1}, "Mn 3d": {"electrons_per_atom": 5.2, "centre_eV": -2.84, "lower_mark_eV": -4.2, "upper_mark_eV": -0.7}, "V 3d": {"electrons_per_atom": 3.4, "centre_eV": -2.02, "lower_mark_eV": -5.1, "upper_mark_eV": -0.2}, "Cl 3p": {"electrons_per_atom": 5.6, "centre_eV": -2.56, "lower_mark_eV": -4.1, "upper_mark_eV": -1.2}}, "shares_within_0.3_eV_of_the_valence_band_top_percent": {"Cl 3p": 46, "V 3d": 36, "Mn 3d": 16, "the rest": 2}, "shares_within_0.3_eV_of_the_conduction_band_bottom_percent": {"V 3d": 86, "Cl 3p": 12, "the rest": 2}, "shares_of_the_highest_filled_state_percent": {"Cl 3p": 52, "V 3d": 28, "Mn 3d": 19, "the rest": 1}, "shares_of_the_lowest_empty_state_percent": {"V 3d": 89, "Cl 3p": 7, "the rest": 4}, "other_spins_edge_below_the_valence_band_top_eV": 1.25, "other_spins_edge_above_the_conduction_band_bottom_eV": 1.3, "top_and_bottom_have_opposite_spins": false}, "structure": {"cell": {"a": 6.394, "c": 6.761}, "sites": [["K", "1a", 0, 0, 0], ["Mn", "1d", "1/3", "2/3", 0.5], ["V", "1f", "2/3", "1/3", 0.5], ["Cl", "6l", 0.3713, 0.0162, 0.2964]], "relaxed_in": "r²SCAN+U+rVV10 (U = 1.7 eV on Mn and 1 eV on V)", "starting_structure": "a calculated one from the Alexandria database"}, "ground_state": {"method": "r²SCAN+U+rVV10", "program": "our DFT code", "energy_above_hull_meV_per_atom": 17, "magnetic_order": "ferromagnetic", "kind_of_order_is_decided_in_this_method": false}, "notes_on_the_results": {"notes": ["The highest energy at which K 3p holds most of the states is −12.07 eV, and the next band begins 7.35 eV above that.", "The remaining notes are on the crystal's structure and ground state.", "The magnetic order is undecided, since the lowest states are too close to rank with confidence.", "The gap depends on the order: in r²SCAN+U+rVV10 and on the same k-points, another state, with opposed spins and no net moment, has a gap that is 0.06 eV wider.", "The electrons with a U may settle in several states, and this is the lowest that a search found in this cell."]}, "run_times": {"this_property": ["Our DFT code, r²SCAN+U+rVV10 single point with density of states (9 atoms, 100 k-points, 800-point k-mesh for the density of states, spin-polarised): 44 s on 16 vCPUs (Intel Xeon)."]}}